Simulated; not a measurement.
{"formula": "GaSe", "space_group": "C2/m", "property": "electric field gradients and quadrupole couplings", "method": {"name": "r²SCAN+rVV10", "program": "dft", "known_error": "In our tests on 74 crystals, 83 quadrupole couplings of various elements lay typically 10% from the measured ones, and within 25% four times in five, though small ones can be far off."}, "notes": ["The gradients are for atoms at rest. Vzz is the tensor's principal value of largest size. A coupling is the size of eQVzz/h, for the isotope's tabulated quadrupole moment Q (Stone, IAEA, INDC(NDS)-0833, 2021). A site's number counts its element's sites in the structure's order.", "The remaining notes are on the crystal's structure and ground state.", "The gap in r²SCAN+rVV10 is typically 20 to 30% too narrow, by our tests."], "structure": {"cell": {"a": 16.601, "b": 3.757, "c": 9.818, "beta": 104.74}, "sites": [["Ga", "4i", 0.0665, 0, 0.0876], ["Ga", "4i", 0.2539, 0, 0.699], ["Ga", "4i", 0.3623, 0, 0.5754], ["Se", "4i", 0.0441, 0, 0.3296], ["Se", "4i", 0.3438, 0, 0.3202], ["Se", "4i", 0.3423, 0, 0.9418]], "relaxed_in": "r²SCAN+rVV10", "starting_structure": "a calculated one from the Alexandria database"}, "values": {"sites": {"Ga1": {"Vzz_1e21_V_per_m2": -8.51, "asymmetry": 0.07, "Vzz_axis": "towards a neighbouring Ga", "isotope": "69Ga", "quadrupole_coupling_size_MHz": 35.2, "highest_NQR_line_MHz": 17.6}, "Ga2": {"Vzz_1e21_V_per_m2": -8.46, "asymmetry": 0.05, "Vzz_axis": "towards a neighbouring Ga", "isotope": "69Ga", "quadrupole_coupling_size_MHz": 35.0, "highest_NQR_line_MHz": 17.5}, "Ga3": {"Vzz_1e21_V_per_m2": -8.12, "asymmetry": 0.12, "Vzz_axis": "towards a neighbouring Ga", "isotope": "69Ga", "quadrupole_coupling_size_MHz": 33.6, "highest_NQR_line_MHz": 16.8}, "Se1": {"Vzz_1e21_V_per_m2": -9.19, "asymmetry": 0.19}, "Se2": {"Vzz_1e21_V_per_m2": -8.75, "asymmetry": 0.17}, "Se3": {"Vzz_1e21_V_per_m2": -7.8, "asymmetry": 0.22}}}, "ground_state": {"method": "r²SCAN+rVV10", "program": "dft", "energy_above_hull_meV_per_atom": 17, "magnetic_order": "none"}, "notes_on_the_results": {"notes": ["By Löwdin's projections, Ga1's p orbital along the axis of Vzz holds 0.73 electrons, and the two across it 0.52 each on average; Ga2's p orbital along the axis of Vzz holds 0.74 electrons, and the two across it 0.53 each on average; Ga3's p orbital along the axis of Vzz holds 0.73 electrons, and the two across it 0.54 each on average. These counts move charge from anions to cations, so they compare only between sites with like neighbours, and to about 0.03 electron. In our tests such counts followed large changes of a gradient, but not always those of about 10%.", "The remaining notes are on the crystal's structure and ground state.", "The crystal lies 17 meV per atom above another structure of this formula, a measured one (COD 2105478) in space group P-6m2."]}, "run_times": {"this_property": ["r²SCAN+rVV10 single point with electric field gradients (12 atoms, 144 k-points): 11 s on 16 vCPUs (AMD EPYC).", "r²SCAN+rVV10 single point (12 atoms, 144 k-points): 11 s on 16 vCPUs (AMD EPYC).", "Together these used 5.9 vCPU-minutes."]}}